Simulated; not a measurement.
{"fragment": "Cl", "formula": "Cl", "covered_by": "Br*, 8 in the cell, or 6.5 a nm²", "face": "tetragonal MoSi₂(112)", "about": "Part of a network of reactions for the thermal atomic layer deposition of MoSi2 on itself. The slab was cut from the crystal at rev-vdW-DF2's lattice (a = 3.215, c = 7.867 Å), and is 8.3 Å thick, with its lowest 57% of atoms held and Si outermost. In rev-vdW-DF2 it had the lowest surface energy of 19 endings of 9 low-index faces that aren't polar, each in its smallest cell, at chemical potentials midway between those of the film's equilibria with its two neighbouring solids. In rev-vdW-DF2's tests of this slab with Cl, CO and an adatom, a finer k-mesh than the energies' moved an energy of adsorption by up to 0.02 eV (1.8%), a wider cell (where the site was the same) by 0.03 eV (2.3%), and more held layers by 0.09 eV (7.4%), where the percentages are of those energies' mean size. Its outer atoms shift off their symmetric places, in patterns that lie within 0.02 eV a cell of one another. The film is taken to be this form of the crystal, though it may grow in another, or be amorphous.", "method": "Plane-wave PAW DFT in our DFT code. rev-vdW-DF2 made the structures and vibrations, from starts that learned potentials proposed, and r²SCAN+rVV10, optB88-vdW and RPBE are single points on those structures. optB88-vdW is close kin to rev-vdW-DF2, so their agreement shows little. RPBE has no dispersion, so it binds large fragments too weakly, to the slab and to each other. A star marks what is adsorbed. Energies are electronic, with no zero-point energy unless they say so. PET-MAD ran with D3 dispersion. The slab is Mo24Si60, with its lowest 48 atoms held, in a cell of 1.24 nm² by 25 Å, with a dipole correction. Its k-mesh is 2×2 shifted for structures and 3×3 for energies, which are extrapolated from a Gaussian smearing of 0.2 eV. Each energy had a search for lower electronic states. rev-vdW-DF2's also tested for a magnet, and the other methods have spin only where it found one. In a bond or a structure the slab's atoms are marked (s) and the layer's (l), and z is from the slab's highest atom under the layer alone. Atoms count as bonded within 1.22 times the sum of their covalent radii plus 0.1 Å, and hollows of different stacking aren't told apart. Wavenumbers are with the slab held still, so by the reduced mass the stretch of a bond to one of its atoms is too low, by up to about half where that atom is much the lighter. The layer is held still too, so the stretch of a heavy atom's bond to one of its light atoms can be several times too low. The layer's copies are spectators, and whatever the equation names is added to them. Every structure has that same count, which stay whole on the slab but are arranged anew, and its energy is taken against the layer alone, as its own search arranged it, which needn't be the lowest way. What is added can squeeze the spectators into the rest of a small cell, which can cost more than on a wide face at this coverage. Only a metal atom that is added, bare or in a complex, may bond to spectators, and not if one of its ligands is their like. Any other bond to one counts as another species, and so as another step. Whether such a layer would form, or last at a process's temperature, isn't tested here.", "the_layer_alone_in_rev-vdW-DF2": {"copies_by_their_bonds": {"Br to 1 Si": 6, "Br to 1 Mo and 1 Si": 2}, "it_rebuilds_the_face": "It moves atoms of the slab by up to about 0.9 Å."}, "known_errors": ["Against 9 binding energies of H, O and small molecules on Ru, Rh and Ir, derived from measurements, the mean absolute error was 0.33 eV (29% of the mean size) in rev-vdW-DF2, 0.49 (43%) in r²SCAN+rVV10, 0.33 (29%) in optB88-vdW and 0.29 (25%) in RPBE. In rev-vdW-DF2, all of them were too strong. RPBE's error is mostly that of NH₃ and two alkanes, which it binds too weakly or not at all. In rev-vdW-DF2, 7 differences between them of over 0.2 eV (0.61 on average) were 25% off, and 100% had the right sign. So rev-vdW-DF2 missed our pass mark (0.2 eV and 25%, with differences under 50% off and 85% right in sign). Trends between faces are barely tested. No measured case had a halogen, a precursor or a large ligand, or was on Mo or a compound.", "That check is of clean faces. Among spectators only two values were checked, water's binding among O on Ru and CO's barrier to burning among O on Rh (with 0.44 of a layer, against the measured 0.5), and the mean absolute error was 0.18 eV (20% of the mean size) in rev-vdW-DF2, 0.33 (37%) in r²SCAN+rVV10, 0.18 (21%) in optB88-vdW and 0.27 (30%) in RPBE. These are too few for a pass.", "A lower arrangement may exist. A fragment that is no step's reactant has seldom had such a start.", "Of 161 random states and tops on covered faces, a search twice as long from another seed found one lower by over 0.1 eV for 29 (18%), by 1.12 eV at most, and only a higher one for 25. It found one for 1 of the 2 that had none.", "In 14 random cases with no spin in the narrower cells, VASP's r²SCAN+rVV10 gave the saddles' heights over their two ends within 0.008 eV of this program's on average (1.0% of their mean size), and 0.04 eV at worst."], "search": "The learned potential PET-MAD relaxed 124 starts, and then 64 changes to the lowest. Some were set aside, as it bonded to a spectator (4 starts); one of the slab's atoms left its site (2 starts). Another learned potential relaxed the lowest again. DFT relaxed 2 of the proposed structures.", "reaction": "Cl(g) → Cl*", "its_energy_eV": {"covered": {"rev-vdW-DF2": -3.17, "r²SCAN+rVV10": -3.26, "optB88-vdW": -3.22, "RPBE": -2.42, "range": "0.84 eV, 28% of their mean size (0.09 eV without RPBE)", "signs": "agree"}, "clean": {"rev-vdW-DF2": -3.78, "r²SCAN+rVV10": -3.88, "optB88-vdW": -3.77, "RPBE": -3.45}}, "rise_from_the_clean_face_eV": {"rev-vdW-DF2": 0.61, "r²SCAN+rVV10": 0.62, "optB88-vdW": 0.55, "RPBE": 1.03, "range": "0.48 eV, 68% of their mean size (0.07 eV without RPBE)", "signs": "agree"}, "in_rev-vdW-DF2": {"bonded": "Cl to 1 Mo and 1 Si", "bonded_on_the_clean_face": "Cl to 1 Si", "bonds_to_the_slab_Å": {"Cl1–Si(s)": [2.19], "Cl1–Mo(s)": [2.58]}, "bader_charge_e": -0.68, "work_function_eV": {"the_layer_alone": 5.46, "with_it": 5.37}, "wavenumbers_cm-1": "109 207 271", "to_the_nearest_spectators_Å": ["Cl1–Br(l) 3.36", "Cl1–Br(l) 3.69", "Cl1–Br(l) 4.08"], "structure_Å": "Cl1 0.00 0.00 0.93; Mo(s) 0.89 0.82 -1.35; Si(s) -1.06 -1.89 0.63; Br(l) -0.88 -2.72 2.69; Br(l) 2.56 2.33 2.19; Br(l) -3.82 -0.52 2.25"}, "notes_on_the_results": {"doubts": ["Cl*, with the layer, moves an atom of the slab by about 1.38 Å, so it doesn't simply lie on the face as that was cut."]}, "run_times": ["a search for a fragment's layers with the learned potential PET-MAD (102 atoms): 2,178 s on 16 vCPUs (AMD EPYC).", "anneals by molecular dynamics, and relaxations with a learned potential, and not DFT (92 atoms): 84 s on one shared H100.", "relaxations with a learned potential, and not DFT, 2 runs (92 to 93 atoms): 1 to 2 s each on one shared H100.", "rev-vdW-DF2 relaxation of a slab in our DFT code, 7 runs (92 to 93 atoms): 57 to 86 s each on 16 vCPUs (AMD EPYC).", "rev-vdW-DF2 single point on a slab in our DFT code, with a search for lower electronic states, 3 runs (92 to 93 atoms): 25 to 230 s each on 16 vCPUs (AMD EPYC).", "a search for a fragment's poses with the learned potential PET-MAD (85 atoms): 50 s on 16 vCPUs (AMD EPYC).", "a search for a fragment's poses among spectators with the learned potential PET-MAD (93 atoms): 632 s on 16 vCPUs (Intel Xeon).", "r²SCAN+rVV10 single point on a slab in our DFT code, with a search for lower electronic states, 2 runs (92 to 93 atoms): 91 to 128 s each on 16 vCPUs (AMD EPYC).", "optB88-vdW single point on a slab in our DFT code, with a search for lower electronic states, 2 runs (92 to 93 atoms): 43 to 49 s each on 16 vCPUs (AMD EPYC).", "RPBE single point on a slab in our DFT code, with a search for lower electronic states, 2 runs (92 to 93 atoms): 37 to 53 s each on 16 vCPUs (AMD EPYC, Intel Xeon).", "rev-vdW-DF2 force constants of an adsorbate by finite differences in our DFT code (93 atoms): 87 s on 16 vCPUs (AMD EPYC)."]}